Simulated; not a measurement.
{"formula": "Sr3Bi9Ta7SiO36", "space_group": "P1", "property": "electric field gradients and quadrupole couplings", "method": {"name": "r²SCAN", "program": "dft", "known_error": "In our tests on 74 crystals, 83 quadrupole couplings of various elements lay typically 10% from the measured ones, and within 25% four times in five, though small ones can be far off."}, "notes": ["The gradients are for atoms at rest. Vzz is the tensor's principal value of largest size. A coupling is the size of eQVzz/h, for the isotope's tabulated quadrupole moment Q (Stone, IAEA, INDC(NDS)-0833, 2021, and for Bi arXiv:2503.19488). A site's number counts its element's sites in the structure's order. The gradients are calculated with harder PAW data than usual, which can change the gradients at elements other than Bi by about a tenth.", "Spin–orbit coupling is left out, which can move the gradients at and beside Bi and Ta. In our tests it moved some heavy elements' by next to nothing, and Bi's in Bi₂Se₃ by over half."], "caution": "Some of these results are doubtful; see the notes after them.", "structure": {"cell": {"a": 5.481, "b": 5.503, "c": 25.089, "alpha": 90.29, "beta": 90.45, "gamma": 90.11}, "sites": [["Sr", "1a", -0.0037, -0.0085, -0.0019], ["Sr", "1a", 0.0118, 0.4918, 0.5055], ["Sr", "1a", 0.5123, -0.0073, 0.5056], ["Bi", "1a", 0.0452, 0.5647, 0.7095], ["Bi", "1a", 0.0345, 0.5692, 0.3066], ["Bi", "1a", 0.4637, 0.5352, 0.9903], ["Bi", "1a", 0.5052, 0.0478, 0.713], ["Bi", "1a", 0.4745, 0.0715, 0.307], ["Bi", "1a", 0.5229, 0.5527, 0.2057], ["Bi", "1a", 0.5555, 0.5663, 0.8109], ["Bi", "1a", 0.9765, 0.0515, 0.2055], ["Bi", "1a", 1.0065, 0.0939, 0.8139], ["Ta", "1a", 0.0082, 0.9839, 0.4208], ["Ta", "1a", 0.018, 0.9841, 0.5908], ["Ta", "1a", 0.5011, 1.0045, 0.9166], ["Ta", "1a", 0.5112, 0.4854, 0.5915], ["Ta", "1a", 0.5094, 0.4839, 0.4211], ["Ta", "1a", 0.503, 0.9847, 0.0863], ["Ta", "1a", 0.9935, 0.4804, 0.086], ["Si", "1a", 0.9896, 0.4918, 0.9216], ["O", "1a", 0.0462, 0.4813, 0.993], ["O", "1a", 0.0714, -0.0341, 0.6635], ["O", "1a", 0.075, 0.9641, 0.3456], ["O", "1a", 0.2235, 0.1968, 0.0804], ["O", "1a", 0.2343, 0.2252, 0.9195], ["O", "1a", 0.2309, 0.2494, 0.4343], ["O", "1a", 0.2558, 0.2382, 0.5736], ["O", "1a", 0.2403, 0.2783, 0.2534], ["O", "1a", 0.2618, 0.2825, 0.7602], ["O", "1a", 0.2536, 0.7009, 0.9199], ["O", "1a", 0.2661, 0.7774, 0.2534], ["O", "1a", 0.2865, 0.779, 0.7582], ["O", "1a", 0.2731, 0.7379, 0.5723], ["O", "1a", 0.2883, 0.7496, 0.4345], ["O", "1a", 0.2808, 0.6933, 0.0806], ["O", "1a", 0.4388, 0.463, 0.3457], ["O", "1a", 0.4617, 0.4877, 0.6638], ["O", "1a", 0.466, 0.9419, -0.0007], ["O", "1a", 0.5536, 0.469, 0.5019], ["O", "1a", 0.5517, 0.9817, 0.8438], ["O", "1a", 0.5536, 0.9759, 0.159], ["O", "1a", 0.7186, 0.1825, 0.4172], ["O", "1a", 0.7338, 0.2404, 0.0674], ["O", "1a", 0.7534, 0.2195, 0.5877], ["O", "1a", 0.7502, 0.2431, 0.9318], ["O", "1a", 0.7381, 0.2779, 0.2534], ["O", "1a", 0.7643, 0.2854, 0.7596], ["O", "1a", 0.761, 0.7174, 0.9303], ["O", "1a", 0.7813, 0.7825, 0.7578], ["O", "1a", 0.7691, 0.7766, 0.2534], ["O", "1a", 0.774, 0.7446, 0.0698], ["O", "1a", 0.7764, 0.7191, 0.5859], ["O", "1a", 0.7999, 0.6827, 0.4177], ["O", "1a", 0.9523, 0.4727, 0.1582], ["O", "1a", 0.9575, 0.4639, 0.8542], ["O", "1a", 0.9706, 0.9736, 0.5022]], "relaxed_in": "r²SCAN", "starting_structure": "a calculated one from the Materials Project"}, "values": {"sites": {"Sr1": {"Vzz_1e21_V_per_m2": 1.4, "asymmetry": 0.63, "isotope": "87Sr", "quadrupole_coupling_size_MHz": 10.3, "highest_NQR_line_MHz": 1.66}, "Sr2": {"Vzz_1e21_V_per_m2": -2.95, "asymmetry": 0.82, "isotope": "87Sr", "quadrupole_coupling_size_MHz": 21.8, "highest_NQR_line_MHz": 3.43}, "Sr3": {"Vzz_1e21_V_per_m2": -3.34, "asymmetry": 0.48, "isotope": "87Sr", "quadrupole_coupling_size_MHz": 24.6, "highest_NQR_line_MHz": 4.03}, "Bi1": {"Vzz_1e21_V_per_m2": -52.2, "asymmetry": 0.42, "Vzz_axis": "at 18° to its shortest bond (to O)", "isotope": "209Bi", "quadrupole_coupling_size_MHz": 533, "highest_NQR_line_MHz": 87.5}, "Bi2": {"Vzz_1e21_V_per_m2": -43.8, "asymmetry": 0.32, "Vzz_axis": "towards a neighbouring O", "isotope": "209Bi", "quadrupole_coupling_size_MHz": 447, "highest_NQR_line_MHz": 73.9}, "Bi3": {"Vzz_1e21_V_per_m2": 33.4, "asymmetry": 0.97, "Vzz_axis": "at 61° to its shortest bond (to O)", "isotope": "209Bi", "quadrupole_coupling_size_MHz": 341, "highest_NQR_line_MHz": 52.2}, "Bi4": {"Vzz_1e21_V_per_m2": -34.6, "asymmetry": 0.53, "Vzz_axis": "at 35° to its shortest bond (to O)", "isotope": "209Bi", "quadrupole_coupling_size_MHz": 353, "highest_NQR_line_MHz": 57.4}, "Bi5": {"Vzz_1e21_V_per_m2": -43.7, "asymmetry": 0.28, "Vzz_axis": "towards a neighbouring O", "isotope": "209Bi", "quadrupole_coupling_size_MHz": 446, "highest_NQR_line_MHz": 73.8}, "Bi6": {"Vzz_1e21_V_per_m2": -43.7, "asymmetry": 0.55, "Vzz_axis": "at 25° to its shortest bond (to O)", "isotope": "209Bi", "quadrupole_coupling_size_MHz": 446, "highest_NQR_line_MHz": 72.5}, "Bi7": {"Vzz_1e21_V_per_m2": -43.9, "asymmetry": 0.44, "Vzz_axis": "at 13° to its shortest bond (to O)", "isotope": "209Bi", "quadrupole_coupling_size_MHz": 448, "highest_NQR_line_MHz": 73.4}, "Bi8": {"Vzz_1e21_V_per_m2": -44.2, "asymmetry": 0.55, "Vzz_axis": "at 23° to its shortest bond (to O)", "isotope": "209Bi", "quadrupole_coupling_size_MHz": 451, "highest_NQR_line_MHz": 73.3}, "Bi9": {"Vzz_1e21_V_per_m2": -49.0, "asymmetry": 0.08, "Vzz_axis": "at 29° to its shortest bond (to O)", "isotope": "209Bi", "quadrupole_coupling_size_MHz": 500, "highest_NQR_line_MHz": 83.3}, "Ta1": {"Vzz_1e21_V_per_m2": 7.94, "asymmetry": 0.74, "isotope": "181Ta", "quadrupole_coupling_size_MHz": 609, "highest_NQR_line_MHz": 123}, "Ta2": {"Vzz_1e21_V_per_m2": 8.93, "asymmetry": 0.15, "isotope": "181Ta", "quadrupole_coupling_size_MHz": 684, "highest_NQR_line_MHz": 146}, "Ta3": {"Vzz_1e21_V_per_m2": -22.3, "asymmetry": 0.27, "isotope": "181Ta", "quadrupole_coupling_size_MHz": 1706, "highest_NQR_line_MHz": 363}, "Ta4": {"Vzz_1e21_V_per_m2": 7.21, "asymmetry": 0.49, "isotope": "181Ta", "quadrupole_coupling_size_MHz": 553, "highest_NQR_line_MHz": 116}, "Ta5": {"Vzz_1e21_V_per_m2": -8.42, "asymmetry": 0.89, "isotope": "181Ta", "quadrupole_coupling_size_MHz": 645, "highest_NQR_line_MHz": 127}, "Ta6": {"Vzz_1e21_V_per_m2": -7.89, "asymmetry": 0.83, "isotope": "181Ta", "quadrupole_coupling_size_MHz": 605, "highest_NQR_line_MHz": 120}, "Ta7": {"Vzz_1e21_V_per_m2": 17.2, "asymmetry": 0.17, "isotope": "181Ta", "quadrupole_coupling_size_MHz": 1315, "highest_NQR_line_MHz": 281}, "Si": {"Vzz_1e21_V_per_m2": -4.67, "asymmetry": 0.21}, "O1": {"Vzz_1e21_V_per_m2": 6.08, "asymmetry": 0.9, "isotope": "17O", "quadrupole_coupling_size_MHz": 3.76, "highest_NQR_line_MHz": 1.01}, "O2": {"Vzz_1e21_V_per_m2": -2.66, "asymmetry": 0.62, "isotope": "17O", "quadrupole_coupling_size_MHz": 1.65, "highest_NQR_line_MHz": 0.465}, "O3": {"Vzz_1e21_V_per_m2": 2.79, "asymmetry": 0.99, "isotope": "17O", "quadrupole_coupling_size_MHz": 1.73, "highest_NQR_line_MHz": 0.458}, "O4": {"Vzz_1e21_V_per_m2": 2.26, "asymmetry": 0.38, "isotope": "17O", "quadrupole_coupling_size_MHz": 1.4, "highest_NQR_line_MHz": 0.409}, "O5": {"Vzz_1e21_V_per_m2": 3.73, "asymmetry": 0.68, "isotope": "17O", "quadrupole_coupling_size_MHz": 2.31, "highest_NQR_line_MHz": 0.643}, "O6": {"Vzz_1e21_V_per_m2": -1.98, "asymmetry": 0.96, "isotope": "17O", "quadrupole_coupling_size_MHz": 1.23, "highest_NQR_line_MHz": 0.327}, "O7": {"Vzz_1e21_V_per_m2": 2.69, "asymmetry": 0.45, "isotope": "17O", "quadrupole_coupling_size_MHz": 1.67, "highest_NQR_line_MHz": 0.482}, "O8": {"Vzz_1e21_V_per_m2": 2.96, "asymmetry": 0.92, "isotope": "17O", "quadrupole_coupling_size_MHz": 1.83, "highest_NQR_line_MHz": 0.492}, "O9": {"Vzz_1e21_V_per_m2": -4.32, "asymmetry": 0.73, "isotope": "17O", "quadrupole_coupling_size_MHz": 2.67, "highest_NQR_line_MHz": 0.74}, "O10": {"Vzz_1e21_V_per_m2": -6.74, "asymmetry": 0.79, "isotope": "17O", "quadrupole_coupling_size_MHz": 4.17, "highest_NQR_line_MHz": 1.14}, "O11": {"Vzz_1e21_V_per_m2": -3.14, "asymmetry": 1.0, "isotope": "17O", "quadrupole_coupling_size_MHz": 1.94, "highest_NQR_line_MHz": 0.514}, "O12": {"Vzz_1e21_V_per_m2": -5.32, "asymmetry": 0.73, "isotope": "17O", "quadrupole_coupling_size_MHz": 3.29, "highest_NQR_line_MHz": 0.911}, "O13": {"Vzz_1e21_V_per_m2": 2.9, "asymmetry": 0.56, "isotope": "17O", "quadrupole_coupling_size_MHz": 1.8, "highest_NQR_line_MHz": 0.511}, "O14": {"Vzz_1e21_V_per_m2": 1.98, "asymmetry": 0.93, "isotope": "17O", "quadrupole_coupling_size_MHz": 1.23, "highest_NQR_line_MHz": 0.329}, "O15": {"Vzz_1e21_V_per_m2": 2.33, "asymmetry": 0.85, "isotope": "17O", "quadrupole_coupling_size_MHz": 1.44, "highest_NQR_line_MHz": 0.391}, "O16": {"Vzz_1e21_V_per_m2": 2.89, "asymmetry": 0.94, "isotope": "17O", "quadrupole_coupling_size_MHz": 1.79, "highest_NQR_line_MHz": 0.477}, "O17": {"Vzz_1e21_V_per_m2": -2.83, "asymmetry": 0.3, "isotope": "17O", "quadrupole_coupling_size_MHz": 1.75, "highest_NQR_line_MHz": 0.517}, "O18": {"Vzz_1e21_V_per_m2": -4.24, "asymmetry": 0.5, "isotope": "17O", "quadrupole_coupling_size_MHz": 2.62, "highest_NQR_line_MHz": 0.753}, "O19": {"Vzz_1e21_V_per_m2": 2.74, "asymmetry": 0.25, "isotope": "17O", "quadrupole_coupling_size_MHz": 1.7, "highest_NQR_line_MHz": 0.503}, "O20": {"Vzz_1e21_V_per_m2": -3.39, "asymmetry": 0.54, "isotope": "17O", "quadrupole_coupling_size_MHz": 2.1, "highest_NQR_line_MHz": 0.599}, "O21": {"Vzz_1e21_V_per_m2": -2.92, "asymmetry": 0.46, "isotope": "17O", "quadrupole_coupling_size_MHz": 1.81, "highest_NQR_line_MHz": 0.521}, "O22": {"Vzz_1e21_V_per_m2": 1.38, "asymmetry": 0.71, "isotope": "17O", "quadrupole_coupling_size_MHz": 0.856, "highest_NQR_line_MHz": 0.238}, "O23": {"Vzz_1e21_V_per_m2": 2.77, "asymmetry": 0.2, "isotope": "17O", "quadrupole_coupling_size_MHz": 1.72, "highest_NQR_line_MHz": 0.511}, "O24": {"Vzz_1e21_V_per_m2": 2.15, "asymmetry": 0.1, "isotope": "17O", "quadrupole_coupling_size_MHz": 1.33, "highest_NQR_line_MHz": 0.398}, "O25": {"Vzz_1e21_V_per_m2": 5.2, "asymmetry": 0.46, "isotope": "17O", "quadrupole_coupling_size_MHz": 3.22, "highest_NQR_line_MHz": 0.931}, "O26": {"Vzz_1e21_V_per_m2": -4.76, "asymmetry": 0.71, "isotope": "17O", "quadrupole_coupling_size_MHz": 2.95, "highest_NQR_line_MHz": 0.818}, "O27": {"Vzz_1e21_V_per_m2": 3.17, "asymmetry": 0.99, "isotope": "17O", "quadrupole_coupling_size_MHz": 1.96, "highest_NQR_line_MHz": 0.52}, "O28": {"Vzz_1e21_V_per_m2": 6.67, "asymmetry": 0.72, "isotope": "17O", "quadrupole_coupling_size_MHz": 4.13, "highest_NQR_line_MHz": 1.14}, "O29": {"Vzz_1e21_V_per_m2": -3.81, "asymmetry": 0.74, "isotope": "17O", "quadrupole_coupling_size_MHz": 2.36, "highest_NQR_line_MHz": 0.65}, "O30": {"Vzz_1e21_V_per_m2": -4.92, "asymmetry": 0.64, "isotope": "17O", "quadrupole_coupling_size_MHz": 3.05, "highest_NQR_line_MHz": 0.856}, "O31": {"Vzz_1e21_V_per_m2": 2.54, "asymmetry": 0.71, "isotope": "17O", "quadrupole_coupling_size_MHz": 1.57, "highest_NQR_line_MHz": 0.437}, "O32": {"Vzz_1e21_V_per_m2": 2.21, "asymmetry": 0.31, "isotope": "17O", "quadrupole_coupling_size_MHz": 1.37, "highest_NQR_line_MHz": 0.403}, "O33": {"Vzz_1e21_V_per_m2": 1.33, "asymmetry": 0.79, "isotope": "17O", "quadrupole_coupling_size_MHz": 0.821, "highest_NQR_line_MHz": 0.225}, "O34": {"Vzz_1e21_V_per_m2": -2.35, "asymmetry": 0.25, "isotope": "17O", "quadrupole_coupling_size_MHz": 1.46, "highest_NQR_line_MHz": 0.431}, "O35": {"Vzz_1e21_V_per_m2": 5.77, "asymmetry": 0.92, "isotope": "17O", "quadrupole_coupling_size_MHz": 3.57, "highest_NQR_line_MHz": 0.957}, "O36": {"Vzz_1e21_V_per_m2": 2.92, "asymmetry": 0.29, "isotope": "17O", "quadrupole_coupling_size_MHz": 1.81, "highest_NQR_line_MHz": 0.533}}}, "ground_state": {"method": "r²SCAN", "program": "dft", "energy_above_hull_meV_per_atom": 32, "magnetic_order": "none"}, "notes_on_the_results": {"notes": ["By Löwdin's projections, Bi1's p orbital along the axis of Vzz holds 0.63 electrons, and the two across it 0.50 each on average; Bi8's p orbital along the axis of Vzz holds 0.63 electrons, and the two across it 0.51 each on average; Bi9's p orbital along the axis of Vzz holds 0.62 electrons, and the two across it 0.50 each on average. These counts move charge from anions to cations, so they compare only between sites with like neighbours, and to about 0.03 electron. In our tests an imbalance of under 0.2 electron followed the gradient poorly.", "Where the asymmetry is near 1, Vzz's sign and axis say little.", "The remaining notes are on the crystal's structure and ground state.", "Learned potentials relaxed some other structures of this formula and put them higher, and DFT didn't calculate them, so one may still be lower.", "Without spin–orbit coupling, a wide gap in r²SCAN of an oxide of Bi is typically within about 10% of the measured edge of absorption."]}, "run_times": {"this_property": ["r²SCAN single point with electric field gradients (56 atoms, 50 k-points, 800 eV cutoff): 7.1 min on 16 vCPUs (Intel Xeon).", "r²SCAN single point (56 atoms, 50 k-points): 2.4 min on 16 vCPUs (Intel Xeon).", "Together these used 2.5 vCPU-hours."]}}